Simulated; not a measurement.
{"formula": "Rb5(HF2)F4·2H2O", "space_group": "Pccn", "property": "electric field gradients and quadrupole couplings", "method": {"name": "r²SCAN", "program": "dft", "known_error": "In our tests on 74 crystals, 83 quadrupole couplings of various elements lay typically 10% from the measured ones, and within 25% four times in five, though small ones can be far off."}, "notes": ["The gradients are for atoms at rest. Vzz is the tensor's principal value of largest size. A coupling is the size of eQVzz/h, for the isotope's tabulated quadrupole moment Q (Stone, IAEA, INDC(NDS)-0833, 2021). A site's number counts its element's sites in the structure's order.", "Our tests had no ²H. Where water or a CH₃, NH₃ or NH₄ group turns, a measured coupling is an average, and can be far smaller.", "The remaining notes are on the crystal's structure and ground state.", "The gap in r²SCAN is typically 20 to 30% too narrow, by our tests."], "caution": "Some of these results are doubtful; see the notes after them.", "values": {"sites": {"Rb1": {"Vzz_1e21_V_per_m2": -4.22, "asymmetry": 0.86, "Vzz_axis": "at 39° to its shortest bond (to F)", "isotope": "87Rb", "quadrupole_coupling_size_MHz": 13.6, "highest_NQR_line_MHz": 7.61}, "Rb2": {"Vzz_1e21_V_per_m2": 3.47, "asymmetry": 0.54, "Vzz_axis": "at 81° to its shortest bond (to F)", "isotope": "87Rb", "quadrupole_coupling_size_MHz": 11.2, "highest_NQR_line_MHz": 5.87}, "Rb3": {"Vzz_1e21_V_per_m2": 3.43, "asymmetry": 0.51, "Vzz_axis": "at 63° to its shortest bond (to F)", "isotope": "87Rb", "quadrupole_coupling_size_MHz": 11.1, "highest_NQR_line_MHz": 5.77}, "O": {"Vzz_1e21_V_per_m2": -11.4, "asymmetry": 0.94, "isotope": "17O", "quadrupole_coupling_size_MHz": 7.08, "highest_NQR_line_MHz": 1.89}, "H1": {"Vzz_1e21_V_per_m2": 0.78, "asymmetry": 0.07, "isotope": "2H", "quadrupole_coupling_size_MHz": 0.054, "highest_NQR_line_MHz": 0.041}, "H2": {"Vzz_1e21_V_per_m2": 2.81, "asymmetry": 0.13, "isotope": "2H", "quadrupole_coupling_size_MHz": 0.194, "highest_NQR_line_MHz": 0.152}, "H3": {"Vzz_1e21_V_per_m2": 2.73, "asymmetry": 0.11, "isotope": "2H", "quadrupole_coupling_size_MHz": 0.189, "highest_NQR_line_MHz": 0.147}, "F1": {"Vzz_1e21_V_per_m2": 2.24, "asymmetry": 0.48}, "F2": {"Vzz_1e21_V_per_m2": 2.47, "asymmetry": 0.16}, "F3": {"Vzz_1e21_V_per_m2": 10.3, "asymmetry": 0.05}}}, "structure": {"cell": {"a": 11.864, "b": 13.443, "c": 7.05}, "sites": [["Rb", "4c", 0.25, 0.25, 0.1838], ["Rb", "8e", 0.0486, 0.6645, 0.1385], ["Rb", "8e", 0.1588, 0.5171, 0.6067], ["O", "8e", 0.0626, 0.0466, 0.7197], ["H", "4d", 0.25, 0.75, 0.3668], ["H", "8e", 0.0631, 0.0995, 0.8183], ["H", "8e", 0.1079, 0.0698, 0.6094], ["F", "8e", 0.0478, 0.1664, 0.002], ["F", "8e", 0.1757, 0.1021, 0.4307], ["F", "8e", 0.2348, 0.6666, 0.8655]], "relaxed_in": "r²SCAN", "starting_structure": "a calculated one from the Materials Project"}, "ground_state": {"method": "r²SCAN", "program": "dft", "energy_above_hull_meV_per_atom": 0, "magnetic_order": "none"}, "notes_on_the_results": {"notes": ["Where the asymmetry is near 1, Vzz's sign and axis say little."]}, "run_times": {"this_property": ["r²SCAN single point with electric field gradients (72 atoms, 54 k-points): 35 s on 16 vCPUs (AMD EPYC)."]}}